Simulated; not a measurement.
{"formula": "Ca4PtCu", "space_group": "C2/c", "property": "relaxed structure and formation energy", "method": {"name": "r²SCAN", "program": "our DFT code", "known_error": "On alloys and other crystals with few anions or none in our tests, it missed measured formation enthalpies by 0.05 eV per atom and volumes by 1.5% on average. Its competing phases and elements may have used any of our builds. Put on one zero, their energies agreed within 0.13 meV per atom in nine of ten, but about one magnetic run in fifty ended in another state."}, "notes": ["A learned potential took the relaxation's first steps, and DFT finished it. No distortion of lower symmetry was looked for, except any that an order of spins or orbitals brings, so the crystal may be unstable against one.", "The values with spin–orbit coupling rest on a further run, with no atom moved. All the others leave it out. In our tests on six compounds, our DFT code and VASP differed by 0.01 eV per atom on average in the coupling's effect on the formation energy.", "The hull is built from a list of measured and predicted phases of these elements, in the same method. Most of those were relaxed by a learned potential and then loosely by DFT, which in a few left the potential's cell as it was.", "In our tests the cohesive energies of 22 transition metals missed by 0.4 eV per atom on average, and a compound carries its elements' errors in proportion.", "The states at the Fermi level are averaged over about 0.1 eV.", "A label such as Ca1 counts that element's sites, in the structure's order.", "The formation energy is relative to fcc Ca, fcc Pt and fcc Cu.", "Our list of phases has no other structure of this formula, so none was compared."], "structure": {"cell": {"a": 9.34, "b": 13.512, "c": 6.665, "beta": 124.77}, "sites": [["Ca", "8f", 0.1233, 0.1749, 0.0939], ["Ca", "8f", 0.2017, 0.4403, 0.2637], ["Pt", "4e", 0, 0.0033, 0.25], ["Cu", "4e", 0, 0.636, 0.25]], "relaxed_in": "r²SCAN", "before_relaxation": {"source": "a guess, made by putting other elements into a known structure and scaling its cell", "space_group": "C2/c", "cell": {"a": 9.369, "b": 13.579, "c": 6.66, "beta": 124.39}, "sites": [["Ca", "8f", 0.124, 0.1777, 0.0937], ["Ca", "8f", 0.2004, 0.4409, 0.2664], ["Pt", "4e", 0, 0.0033, 0.25], ["Cu", "4e", 0, 0.6356, 0.25]]}}, "values": {"formation_energy_eV_per_atom": -0.397, "energy_above_hull_meV_per_atom": 73, "cohesive_energy_eV_per_atom": 3.38, "band_gap_eV": 0.0, "states_at_fermi_level_per_eV_per_atom": 0.53, "unenhanced_sommerfeld_coefficient_mJ_per_K2_per_mol_of_atoms": 1.24, "density_g_per_cm3": 4.03, "volume_Å3_per_atom": 28.79, "magnetic_order": "none", "formation_energy_with_spin_orbit_eV_per_atom": -0.379, "band_gap_with_spin_orbit_eV": 0.0, "states_at_fermi_level_with_spin_orbit_per_eV_per_atom": 0.56, "dimensions_of_bonding": 3, "is_polar": false, "nearest_neighbours_Å": {"Ca–Pt": 2.92, "Ca–Cu": 3.0}, "neighbours": {"Ca1": "2 Pt at 3.03 and 3.06 Å, 2 Cu at 3.09 and 3.18 Å and 8 Ca at 3.44 to 3.93 Å", "Ca2": "2 Pt at 2.92 and 2.96 Å, 2 Cu at 3.00 and 3.22 Å and 9 Ca at 3.44 to 3.93 Å", "Pt": "8 Ca at 2.92 to 3.06 Å and 2 Pt at 3.33 Å", "Cu": "8 Ca at 3.00 to 3.22 Å"}, "lowest_mixture_of_other_formulas": [{"formula": "Ca5Pt2", "space_group": "C2/c", "share_of_atoms": 0.583, "formation_energy_eV_per_atom": -0.738, "structure_is_from": "the Materials Project"}, {"formula": "Ca2Cu", "space_group": "Pnma", "share_of_atoms": 0.25, "formation_energy_eV_per_atom": -0.084, "structure_is_from": "the Materials Project"}, {"formula": "CaCu", "space_group": "P2_1/m", "share_of_atoms": 0.167, "formation_energy_eV_per_atom": -0.108, "structure_is_from": "the Materials Project"}], "energy_above_that_mixture_meV_per_atom": 73}, "notes_on_the_results": {"notes": ["No lower state came from starting with parallel spins."]}, "run_times": {"relaxation_and_ground_state": ["The learned potential PET-MAD, first guess at the structure, which DFT may not use (12 atoms): 12 s on 4 vCPUs (AMD EPYC).", "Our DFT code, r²SCAN single point, 2 runs (12 atoms): 15 s (90 k-points, light settings) and 25 s (36 k-points, spin-polarised) on 4 vCPUs (AMD EPYC).", "Our DFT code, r²SCAN single point, 3 runs (12 atoms): from 13 s (288 k-points) to 16 s (90 k-points, spin-polarised, light settings) on 16 vCPUs (AMD EPYC), summing to 42 s.", "Our DFT code, r²SCAN relaxation (12 atoms, 120 k-points, 5 steps): 18 s on 16 vCPUs (AMD EPYC).", "Our DFT code, r²SCAN single point with band energies (12 atoms, 120 k-points, bands at 186 k-points): 26 s on 16 vCPUs (AMD EPYC).", "Our DFT code, r²SCAN single point with density of states (12 atoms, 60 k-points, 480-point k-mesh for the density of states): 19 s on 16 vCPUs (AMD EPYC).", "Our DFT code, r²SCAN+SOC single point with density of states (12 atoms, 60 k-points, 480-point k-mesh for the density of states): 59 s on 16 vCPUs (AMD EPYC).", "Together these used 47 vCPU-minutes."]}}